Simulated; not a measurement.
{"title": "Self-diffusion of Al in IrAl, by Al vacancies", "series": ["Guests in IrAl, on the Al site"], "method": "Plane-wave PAW DFT in our DFT code, in a neutral periodic cell of the ideal crystal, of fixed size, at 0 K, with no zero-point energy or spin–orbit coupling. The learned potential PET-OMat-S 1.0 proposed starting structures, and gives none of the values. r²SCAN relaxed them with quicker settings: a 2×2×2 k-mesh, a smearing of 0.2 eV, coarser grids, larger cores for a host's late metals, and plane waves that fade out around 390 eV. r²SCAN's energies are single points at those structures, on a 5×5×5 mesh (interpolated from a coarser one) with that cutoff at 570 eV and a search for lower electronic and magnetic states, and are extrapolated from a smearing of 0.1 eV to none. PBEsol, RPBE and optB86b-vdW gave single points on the coarse mesh, with spin only where r²SCAN has moments and with those structures stretched to each one's own lattice, and take r²SCAN's correction for the mesh.", "search": "The potential found 10 forms and tried 81 paths between them. r²SCAN then made 11 relaxations, screened the saddles that could matter by single points, and made 2 climbing-image elastic bands, from bent starts. No saddle's vibrations were calculated. The search allows one vacancy, within 5.4 Å of the guest, and at most one host atom on a wrong site, so it leaves out clusters of vacancies. This is diffusion through the perfect lattice, while in a real film grain boundaries are often much faster.", "definitions": "The guest is one marked atom of the host's. The migration barrier is the highest saddle of the lowest path found on which the guest can travel without end, over the defect's lowest form. The activation energy also has the cost of making the vacancy. A removed host atom joins its own pure element (face-centred cubic Ir; face-centred cubic Al), so energies for different sites aren't for one equilibrium. A relaxation volume is by how much the defect would swell a free crystal, and directions are on the conventional cell's three axes.", "known_errors": "Against measurements, the main method's activation energies with equilibrium vacancies, taken at a pure element's chemical potential or midway between the two and not at these records' narrower limits, were 51% off on average (2.25 eV, and at worst 101% too high, for Mo in MoSi₂) for 10 cases in TiC, ZrC, NbC, NiAl, MoSi₂, TiSi₂, CoSi₂ and TiN, and 9 were too high. That misses our mark for the values. The other functionals erred alike. The cell's size and the search's limits explain a part. The rest, which wasn't tested, is probably that real samples are off stoichiometry, and diffuse by clusters of defects or along boundaries. So diffusion in a real film may be many decades faster. The barrier wasn't checked apart from the other terms. In tests, a final mesh 1.6 times as dense moved 9 barriers by 0.01 eV on average (0.4% of their size, and 0.03 eV at most), and 21 vacancies' formation energies by 0.03 eV on average (1.4% of their size, and 0.13 eV at most). Cells of twice the size moved 14 barriers by 0.09 eV on average (3.0% of their size, and 0.39 eV at most), and 12 vacancies' formation energies by 0.07 eV on average (2.3% of their size, and 0.29 eV at most). VASP in our DFT code's place moved 7 barriers by 0.01 eV on average (0.3% of their size, and 0.02 eV at most), and 4 vacancies' formation energies by 0.01 eV on average (0.3% of their size, and 0.02 eV at most). The search can miss a lower path or form. Of 53 routes that a test searched again, twice as hard and with other potentials, 4 ended with a saddle or a resting form over 0.1 eV lower, and 2 with one that much higher, by up to 23% of the barrier. ", "doubts": ["Some of these results are doubtful; see the notes after them."], "host": {"name": "IrAl", "structure": "CsCl type", "space_group": "Pm-3m (221)", "r²SCAN lattice constants, Å": [2.994, 2.994, 2.994], "r²SCAN bulk modulus, GPa": 250, "supercell": "108 sites, at least 12.7 Å from their images", "formation energy, eV per atom": {"r²SCAN": -1.04, "PBEsol": -0.93, "RPBE": -0.92, "optB86b-vdW": -0.93}, "r²SCAN mean Bader charges, e": {"Ir": -2.33, "Al": 2.33}}, "values": {"migration barrier, eV": {"r²SCAN": 2.47, "PBEsol": 2.4, "RPBE": 2.18, "optB86b-vdW": 2.21}, "vacancy's formation energy, eV": {"against pure Al": {"r²SCAN": 1.37, "PBEsol": 1.52, "RPBE": 1.24, "optB86b-vdW": 1.32}}, "directions": "That barrier is for travel in all three dimensions.", "agreement": "r²SCAN, PBEsol, RPBE and optB86b-vdW put the migration barrier from 2.18 to 2.47 eV, a spread of 12% of r²SCAN's value."}, "rates": {"about": "Each is log₁₀ of a rate in s⁻¹, as ν exp(−E/kT) with that functional's energy. ν is 7.4 THz, the frequency in a sine-shaped well of the limiting hop's r²SCAN height, length and mass. That leaves out the entropy and the number of equivalent hops, which can add two or more decades, and an error of 0.1 eV is 0.75 decades at 400 °C.", "one vacancy's passages over the highest saddle": {"100 °C": {"r²SCAN": -20.5, "PBEsol": -19.6, "RPBE": -16.5, "optB86b-vdW": -17.0}, "400 °C": {"r²SCAN": -5.6, "PBEsol": -5.1, "RPBE": -3.4, "optB86b-vdW": -3.7}, "800 °C": {"r²SCAN": 1.3, "PBEsol": 1.6, "RPBE": 2.6, "optB86b-vdW": 2.5}}}, "the lowest form, in r²SCAN": {"form": "The guest is on a site of Al, 0.07 Å from its centre. Empty site: Al (2.9 Å from the guest).", "guest's nearest atoms' distances, Å": {"Ir": [2.56, 2.56, 2.56, 2.56, 2.63, 2.63, 2.63, 2.63], "Al": [2.98, 2.98, 2.98, 2.98, 3.06]}, "guest's Bader charge, e": 2.3, "guest's Bader volume, Å³": 4.1, "guest's moment, μB": 0.0, "relaxation volume, Å³": -7.3, "atoms around the guest (x y z from it, Å)": "Ir -1.43 -1.50 1.50; Ir -1.43 -1.50 -1.50; Ir -1.43 1.50 -1.50; Ir -1.43 1.50 1.50; Ir 1.57 -1.49 -1.49; Ir 1.57 -1.49 1.49; Ir 1.57 1.49 -1.49; Ir 1.57 1.49 1.49; Al 0.05 -2.98 0.00; Al 0.05 0.00 -2.98; Al 0.05 0.00 2.98; Al 0.05 2.98 0.00; Al 3.06 0.00 0.00"}, "the highest saddle, in r²SCAN": {"on a hop in which": "an atom of Al moves 2.86 Å", "that atom's nearest atoms' distances, Å": {"Ir": [2.3, 2.3, 2.3, 2.31]}, "guest's nearest atoms' distances, Å": {"Ir": [2.57, 2.57, 2.59, 2.59, 2.62, 2.62, 2.63, 2.63], "Al": [2.97, 3.01, 3.02, 3.02, 3.03, 3.31]}, "guest's Bader charge, e": 2.3, "guest's Bader volume, Å³": 4.1, "guest's moment, μB": 0.0, "relaxation volume, Å³": 0.3, "atoms around the guest (x y z from it, Å)": "Ir -1.45 -1.51 1.49; Ir -1.45 1.51 1.49; Ir -1.33 1.63 -1.50; Ir -1.33 -1.63 -1.50; Ir 1.55 -1.49 1.49; Ir 1.55 1.49 1.49; Ir 1.56 -1.49 -1.50; Ir 1.56 1.49 -1.50; Al 0.02 0.00 2.97; Al 0.00 0.00 -3.01; Al 0.06 -3.02 0.03; Al 0.06 3.02 0.03; Al 3.03 0.00 0.00; Al -2.95 0.00 -1.50"}, "path": {"about": "Energies here are r²SCAN's with the quicker settings, over form A, which is the lowest with the final ones. These hops can be repeated without end, and each round advances the guest by 1.73 Å along [1 1 -1] on average.", "forms": {"A": {"energy, eV": 0.0, "form": "The guest is on a site of Al, 0.07 Å from its centre. Empty site: Al (2.9 Å from the guest)."}, "B": {"energy, eV": 0.0, "form": "The guest is on a site of Al, 0.02 Å from its centre. Empty site: Al (4.2 Å from the guest)."}}, "hops": [{"from": "A", "to": "B", "in which": "an atom of Al moves 2.86 Å", "top, eV": 2.47}, {"from": "B", "to": "A", "in which": "an atom of Al moves 2.86 Å", "top, eV": 2.47}, {"from": "A", "to": "A", "in which": "the guest moves 2.86 Å", "top, eV": 2.46}]}, "notes_on_the_results": {"doubts": ["In r²SCAN this ideal crystal would gain by forming vacancies at any chemical potentials, so a real one probably differs from it, and nothing is given for an equilibrium.", "A host atom's hop limits the path, and atoms can take wrong sites well under its top. Cycles with two host atoms on wrong sites weren't tried, so the barrier is an upper bound."]}, "run_times": ["r²SCAN relaxation of the perfect supercell, in our DFT code (108 atoms): 48 s on 16 vCPUs (AMD EPYC).", "r²SCAN single points at the full cutoff, on the fine mesh with a search for lower electronic states, and on the coarse mesh, in our DFT code, 5 runs (107 to 108 atoms): 35 to 43 s each on one H100.", "single points in PBEsol, RPBE, optB86b-vdW, in our DFT code, 3 runs (107 to 108 atoms): 11 to 20 s each on one H100.", "relaxations of a reference crystal or molecule in each functional, in our DFT code, 6 runs (1 to 2 atoms): 6 to 14 s each on 8 vCPUs (AMD EPYC).", "a search for forms and paths with the learned potential PET-OMat-S 1.0, which only proposes structures (107 atoms): 837 s on 8 vCPUs (AMD EPYC).", "a stretch of the search for the lowest path, which is many r²SCAN relaxations and elastic bands, in our DFT code (107 atoms): 44 s on one H100.", "a search for single sites' forms with the learned potential PET-OMat-S 1.0, which only proposes structures (107 atoms): 178 s on 4 vCPUs (Intel Xeon).", "r²SCAN relaxations of one site, in our DFT code (107 atoms): 69 s on 8 vCPUs (AMD EPYC)."]}